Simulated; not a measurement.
{"material": "amorphous SiO₂/largely crystalline HfO₂ with an oxide layer of 75% Ba and 25% Ta", "family": "dipole layers between amorphous silica and largely crystalline hafnia", "design": {"dopant": "Ta", "codopant": "Ba", "share": 75}, "added_cations_1e14_per_cm2": {"Ba": 5.44, "Ta": 1.81}, "method": "Learned potentials made this structure. NEP89 quenched the two films, and PET-MAD relaxed them, and then, with every mass set to 25 u, melted the middle of the stack at 5000 K, held it at 3200 K for 4.5 ps, cooled it to 1400 K in 9 ps and then to 100 K, and relaxed it. r²SCAN at 500 eV (PAW, Γ point, dipole correction) then relaxed it for up to 12 steps, towards 0.12 eV/Å. Atoms tagged 0 stayed where the potentials put them, and those tagged 2 moved as one body. The undoped stacks' and crystalline oxides' values were calculated beforehand in the DFT code, with the same PAW files. A threshold shift is the vacuum step of a blank, which is the same stack with a layer of HfO₂, less this stack's.", "check_against_measurements": "This method missed its check: for six elements, differences between mean shifts were 0.32 V off, where 0.25 was allowed and predicting no change gives 0.44. That supports a large change's direction, and not its size. The other quantities are unchecked. No measured shift was compared for Ba.", "limits": "There is no silicon channel, gate metal or fixed charge, and the layer was put at the interface by hand. The potentials have no explicit long-range electrostatics. PET-MAD's energies favour large dipoles more than r²SCAN's do, so it probably exaggerates differences between layers. The slab's free faces can set its gap. The melt's height is fixed by an assumed volume for each oxide, which the added thickness mostly repeats.", "note": "This is one small glass. Its step scatters from glass to glass by 0.6 to 1.2 V, depending on the layer, so only the mean of many is a prediction. A state's shares are as the DFT code divides it among the atoms, and another division would give other shares.", "zero_of_the_shifts": "The blank only adds HfO₂ to HfO₂, which should shift nothing, yet its vacuum step lies 0.26 ± 0.05 V from that of the stack with no layer, for an unknown cause. So the zero of these shifts is unsure by about that much, and those from the blank were mostly more negative than the measured ones.", "threshold_shift_of_all_cells_V": {"mean": -1.09, "standard_error": 0.079, "cells": 127, "mean_from_the_stack_with_no_layer": -0.825}, "r2SCAN": {"vacuum_step_hafnia_less_silica_eV": -1.234, "slab_gap_eV": 4.021, "highest_filled_state_shares": {"O": 0.9, "Si": 0.01, "Hf": 0.04, "Ba": 0.05, "Ta": 0.0}, "lowest_empty_state_shares": {"O": 0.4, "Si": 0.0, "Hf": 0.59, "Ba": 0.0, "Ta": 0.01}, "threshold_shift_V": -0.31, "largest_force_left_eV_per_angstrom": 0.036, "dopants": {"Ba": {"effective_coordination_number": 5.89, "oxygen_bond_angstrom": 2.729, "share_of_its_oxygens_on_Si": 0.46, "share_of_its_oxygens_on_Hf": 0.54}, "Ta": {"effective_coordination_number": 4.95, "oxygen_bond_angstrom": 1.941, "share_of_its_oxygens_on_Si": 0.18, "share_of_its_oxygens_on_Hf": 0.64}}, "Si_O_Si_bridges": 44, "oxygens_on_one_Si": 8, "O_O_bonds": 0}, "structure_from_the_learned_potentials": {"cell_angstrom": [10.5, 10.5, 30.0], "elements": "O Si Si Si O O O Si O O O O O O O Si O O Si Si O O Si O O Si O O Si O Si O Si O Si O O O Si O O O O O Si Si O O O Si O O O O Si O O Si O O O O O Si O Si O Si Si Si O O O O O Hf O Hf O O Hf Hf Hf Hf Hf O O O Hf O O O O Hf O Hf O O O O O O O O O O O O O Hf O Hf Hf O Hf Hf O O O O Hf Hf O O O Hf O O Hf O Hf Hf Hf O O O Hf O O O O Hf O O O O O O O Ba O O Ta Ba Ta Ba O Ba O O O Ba Ba", "tags": "1110101001101010110001001000111010000111111011110110101010000101001110101111211111112121212222212212122212221221222111112111222111222211221221211111111111111111111", "positions_angstrom": [[10.381, 2.362, 12.279], [5.909, 9.152, 10.436], [2.253, 7.042, 13.496], [6.634, 8.382, 7.61], [5.004, 7.818, 20.98], [3.826, 2.789, 8.925], [5.606, 7.111, 13.911], [9.465, 2.589, 8.378], [0.504, 2.255, 7.914], [10.005, 4.884, 12.803], [1.6, 8.024, 10.176], [0.215, 10.23, 7.872], [4.334, 8.69, 10.163], [9.564, 5.928, 6.191], [6.02, 0.138, 10.981], [0.152, 10.073, 6.236], [9.677, 10.46, 11.488], [5.556, 3.428, 10.854], [8.408, 1.641, 5.941], [4.251, 2.934, 7.386], [5.741, 6.997, 7.612], [3.848, 9.092, 16.309], [5.97, 5.375, 7.533], [7.142, 5.053, 6.469], [8.069, 4.758, 10.983], [5.689, 0.572, 6.203], [8.088, 7.968, 7.067], [10.138, 7.206, 8.501], [10.131, 1.366, 10.982], [3.07, 7.977, 12.354], [6.491, 4.704, 10.578], [8.391, 1.663, 7.576], [4.081, 2.862, 10.518], [6.766, 9.087, 9.052], [2.854, 0.858, 6.249], [1.548, 0.157, 5.577], [4.211, 0.313, 5.533], [1.091, 1.046, 10.122], [0.354, 6.945, 9.924], [6.215, 2.589, 15.443], [3.415, 6.192, 10.431], [7.951, 6.541, 12.934], [2.817, 3.702, 11.08], [4.683, 4.481, 7.086], [2.302, 5.199, 11.115], [6.399, 6.94, 12.553], [6.558, 8.279, 11.648], [9.259, 2.252, 9.934], [3.076, 2.492, 6.324], [7.176, 2.156, 14.221], [0.996, 5.452, 10.16], [6.43, 4.784, 8.969], [9.696, 6.957, 11.087], [9.149, 4.119, 7.982], [8.968, 5.745, 11.925], [2.651, 0.53, 7.859], [2.115, 5.618, 12.675], [9.586, 7.378, 6.968], [9.504, 0.503, 5.543], [8.792, 3.213, 5.542], [6.974, 1.133, 5.353], [6.342, 1.812, 12.882], [6.045, 9.573, 6.698], [5.25, 0.793, 12.28], [5.433, 1.809, 7.24], [8.686, 4.574, 6.488], [4.005, 1.536, 11.428], [9.788, 3.383, 13.428], [3.147, 7.756, 10.735], [1.196, 0.878, 8.493], [8.42, 6.902, 17.294], [10.424, 8.464, 6.07], [8.505, 3.009, 20.748], [8.271, 1.02, 14.573], [8.862, 2.098, 17.299], [8.525, 6.834, 19.309], [10.207, 1.263, 22.832], [1.428, 1.562, 18.889], [6.62, 7.974, 18.964], [9.542, 8.676, 18.882], [8.203, 1.488, 19.03], [10.458, 3.88, 20.505], [10.051, 9.635, 20.516], [6.585, 9.354, 20.459], [6.707, 5.042, 24.221], [1.522, 2.53, 20.979], [4.958, 8.994, 24.585], [1.697, 10.251, 19.936], [4.958, 7.626, 23.115], [4.539, 10.396, 13.353], [3.203, 3.792, 22.635], [6.707, 6.51, 22.826], [10.21, 3.792, 22.638], [10.206, 5.041, 24.224], [3.205, 1.263, 22.83], [7.894, 8.861, 17.232], [4.954, 3.745, 24.586], [1.46, 8.991, 24.587], [3.226, 7.76, 19.106], [10.206, 6.511, 22.83], [0.027, 3.112, 14.85], [1.459, 3.744, 24.597], [1.456, 0.934, 24.647], [8.457, 0.937, 24.646], [1.366, 7.855, 20.895], [8.453, 6.189, 24.644], [6.714, 3.79, 22.638], [4.958, 0.935, 24.639], [7.036, 5.43, 19.341], [4.957, 2.376, 23.114], [6.714, 9.039, 22.632], [10.016, 1.175, 15.757], [1.456, 7.626, 23.112], [1.456, 6.188, 24.645], [8.458, 7.628, 23.113], [3.304, 3.727, 20.403], [3.229, 2.49, 18.772], [0.535, 3.418, 18.676], [7.11, 10.404, 18.405], [4.94, 2.604, 21.048], [10.207, 10.288, 24.218], [3.264, 9.187, 20.548], [10.095, 0.978, 19.608], [5.1, 6.495, 17.081], [3.209, 6.512, 22.83], [6.709, 10.291, 24.217], [10.209, 9.04, 22.631], [8.194, 0.042, 20.764], [6.517, 3.798, 20.507], [8.393, 7.928, 21.032], [1.456, 2.379, 23.121], [8.459, 2.38, 23.119], [3.206, 10.287, 24.217], [8.462, 3.746, 24.596], [4.836, 10.282, 20.107], [1.218, 1.083, 17.013], [3.206, 5.04, 24.222], [6.71, 1.262, 22.827], [3.194, 5.286, 18.865], [4.959, 6.188, 24.647], [8.46, 8.994, 24.588], [5.02, 6.564, 19.223], [3.206, 9.039, 22.63], [4.906, 5.084, 20.6], [1.04, 6.474, 17.769], [6.599, 2.727, 18.836], [3.137, 6.819, 14.864], [0.907, 7.79, 13.874], [10.086, 5.767, 19.866], [1.948, 4.384, 16.557], [0.538, 0.109, 14.501], [8.169, 3.427, 13.768], [1.689, 6.454, 19.481], [4.996, 0.916, 17.114], [4.847, 7.707, 15.663], [1.258, 8.736, 16.381], [1.698, 5.044, 20.834], [2.071, 0.013, 12.643], [9.316, 9.782, 16.326], [6.469, 8.746, 15.871], [5.82, 5.846, 11.516], [7.592, 4.361, 16.693], [9.002, 9.178, 13.448]]}, "structure_after_r2SCAN": {"cell_angstrom": [10.5, 10.5, 30.0], "elements": "O Si Si Si O O O Si O O O O O O O Si O O Si Si O O Si O O Si O O Si O Si O Si O Si O O O Si O O O O O Si Si O O O Si O O O O Si O O Si O O O O O Si O Si O Si Si Si O O O O O Hf O Hf O O Hf Hf Hf Hf Hf O O O Hf O O O O Hf O Hf O O O O O O O O O O O O O Hf O Hf Hf O Hf Hf O O O O Hf Hf O O O Hf O O Hf O Hf Hf Hf O O O Hf O O O O Hf O O O O O O O Ba O O Ta Ba Ta Ba O Ba O O O Ba Ba", "tags": "1110101001101010110001001000111010000111111011110110101010000101001110101111211111112121212222212212122212221221222111112111222111222211221221211111111111111111111", "positions_angstrom": [[10.39, 2.337, 12.242], [5.899, 9.12, 10.413], [2.297, 7.036, 13.4], [6.634, 8.382, 7.61], [5.13, 7.77, 20.788], [3.826, 2.789, 8.925], [5.595, 7.034, 13.838], [9.465, 2.589, 8.378], [0.504, 2.255, 7.914], [10.029, 4.869, 12.754], [1.623, 7.983, 10.14], [0.215, 10.23, 7.872], [4.34, 8.664, 10.075], [9.564, 5.928, 6.191], [6.015, 0.092, 10.987], [0.152, 10.073, 6.236], [9.67, 10.427, 11.406], [5.605, 3.335, 10.814], [8.408, 1.641, 5.941], [4.251, 2.934, 7.386], [5.741, 6.997, 7.612], [3.928, 9.084, 16.271], [5.97, 5.375, 7.533], [7.142, 5.053, 6.469], [8.093, 4.722, 10.943], [5.689, 0.572, 6.203], [8.088, 7.968, 7.067], [10.138, 7.206, 8.501], [10.128, 1.348, 10.953], [3.166, 7.913, 12.267], [6.512, 4.635, 10.562], [8.391, 1.663, 7.576], [4.105, 2.818, 10.513], [6.766, 9.087, 9.052], [2.854, 0.858, 6.249], [1.548, 0.157, 5.577], [4.211, 0.313, 5.533], [1.099, 1.047, 10.112], [0.373, 6.911, 9.9], [6.304, 2.539, 15.402], [3.44, 6.14, 10.334], [7.956, 6.498, 12.888], [2.858, 3.674, 11.085], [4.683, 4.481, 7.086], [2.33, 5.166, 11.054], [6.401, 6.872, 12.497], [6.546, 8.197, 11.58], [9.257, 2.253, 9.928], [3.076, 2.492, 6.324], [7.209, 2.121, 14.144], [1.013, 5.412, 10.112], [6.43, 4.784, 8.969], [9.717, 6.928, 11.06], [9.149, 4.119, 7.982], [8.982, 5.717, 11.881], [2.651, 0.53, 7.859], [2.146, 5.603, 12.609], [9.586, 7.378, 6.968], [9.504, 0.503, 5.543], [8.792, 3.213, 5.542], [6.974, 1.133, 5.353], [6.293, 1.773, 12.87], [6.045, 9.573, 6.698], [5.226, 0.735, 12.269], [5.433, 1.809, 7.24], [8.686, 4.574, 6.488], [3.997, 1.485, 11.408], [9.79, 3.368, 13.36], [3.182, 7.701, 10.651], [1.196, 0.878, 8.493], [8.551, 6.866, 17.088], [10.424, 8.464, 6.07], [8.619, 2.954, 20.56], [8.333, 1.006, 14.444], [8.968, 2.06, 17.164], [8.661, 6.784, 19.099], [10.322, 1.21, 22.635], [1.539, 1.502, 18.712], [6.751, 7.91, 18.772], [9.664, 8.628, 18.691], [8.316, 1.436, 18.879], [10.571, 3.83, 20.316], [10.168, 9.574, 20.329], [6.712, 9.293, 20.27], [6.822, 4.989, 24.024], [1.642, 2.479, 20.784], [5.073, 8.941, 24.388], [1.834, 10.187, 19.711], [5.073, 7.573, 22.918], [4.523, 10.297, 13.311], [3.317, 3.739, 22.438], [6.821, 6.457, 22.629], [10.325, 3.738, 22.441], [10.321, 4.988, 24.026], [3.32, 1.21, 22.632], [7.975, 8.811, 17.051], [5.069, 3.692, 24.388], [1.574, 8.938, 24.39], [3.35, 7.689, 18.933], [10.321, 6.458, 22.633], [0.024, 3.11, 14.781], [1.574, 3.691, 24.4], [1.571, 0.881, 24.45], [8.571, 0.884, 24.449], [1.478, 7.809, 20.705], [8.568, 6.136, 24.447], [6.829, 3.737, 22.44], [5.073, 0.882, 24.442], [7.164, 5.38, 19.155], [5.072, 2.323, 22.917], [6.829, 8.986, 22.435], [10.094, 1.145, 15.62], [1.571, 7.573, 22.915], [1.57, 6.134, 24.448], [8.572, 7.575, 22.916], [3.42, 3.681, 20.22], [3.329, 2.447, 18.583], [0.64, 3.364, 18.492], [7.233, 10.342, 18.254], [5.055, 2.562, 20.852], [10.322, 10.235, 24.021], [3.387, 9.127, 20.353], [10.216, 0.922, 19.447], [5.186, 6.454, 16.934], [3.323, 6.458, 22.633], [6.824, 10.238, 24.02], [10.324, 8.987, 22.434], [8.316, -0.02, 20.6], [6.637, 3.757, 20.319], [8.51, 7.865, 20.831], [1.571, 2.326, 22.924], [8.574, 2.327, 22.922], [3.321, 10.234, 24.02], [8.577, 3.692, 24.399], [4.952, 10.221, 19.907], [1.311, 1.046, 16.834], [3.32, 4.987, 24.024], [6.825, 1.209, 22.63], [3.303, 5.218, 18.689], [5.073, 6.135, 24.45], [8.575, 8.941, 24.391], [5.147, 6.509, 19.054], [3.321, 8.986, 22.433], [5.024, 5.038, 20.421], [1.142, 6.425, 17.6], [6.708, 2.671, 18.667], [3.148, 6.855, 14.789], [0.951, 7.812, 13.708], [10.196, 5.701, 19.683], [2.021, 4.32, 16.408], [0.594, 0.098, 14.34], [8.166, 3.408, 13.663], [1.807, 6.395, 19.303], [5.078, 0.909, 17.079], [4.896, 7.707, 15.568], [1.329, 8.714, 16.24], [1.805, 4.996, 20.66], [2.059, -0.114, 12.486], [9.389, 9.747, 16.153], [6.549, 8.713, 15.695], [5.814, 5.746, 11.51], [7.686, 4.334, 16.55], [9.005, 9.14, 13.366]]}, "run_times": ["melt and quench of 2 cells with the learned potential PET-MAD, 64 runs (163 atoms): 2,052 to 5,131 s each on 4 vCPUs (AMD EPYC, Intel Xeon).", "r²SCAN relaxation, 128 runs (163 atoms): 124 to 1,197 s each on 16 vCPUs (AMD EPYC, Intel Xeon).", "HSE06 single point, 4 runs (163 atoms): 412 to 1,347 s each on 16 vCPUs (AMD EPYC, Intel Xeon)."]}